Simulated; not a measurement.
{"formula": "BaAgScSe3", "space_group": "Cmcm", "property": "band gap", "method": {"name": "HSE06, without phonons or spin–orbit coupling, but for the values that name the coupling", "program": "dft", "known_error": "In our tests on 80 compounds of Cu or Ag, HSE06 missed the measured gap by 0.35 eV on average, and was usually too narrow."}, "notes": ["Coordinates of k are in the reciprocal axes of the conventional cell."], "caution": "The crystal's structure or ground state is in some doubt; see the notes after the results.", "values": {"band_gap_eV": 1.7, "gap_type": "indirect", "valence_top_at": "Γ", "conduction_bottom_at": "zone-boundary point k = (0, 1, 0)", "least_direct_gap_eV": 1.99, "least_direct_gap_at": "zone-boundary point k = (0, 1, 0)", "band_gap_with_spin_orbit_eV": 1.62}, "structure": {"cell": {"a": 4.149, "b": 13.963, "c": 10.398}, "sites": [["Ag", "4c", 0, 0.4651, 0.25], ["Ba", "4c", 0, 0.7517, 0.25], ["Sc", "4a", 0, 0, 0], ["Se", "4c", 0, 0.0759, 0.25], ["Se", "8f", 0, 0.3679, 0.0404]], "relaxed_in": "r²SCAN+rVV10", "starting_structure": "a calculated one from the Alexandria database"}, "ground_state": {"method": "r²SCAN+rVV10", "program": "dft", "energy_above_hull_meV_per_atom": 27, "band_gap_eV": 1.17, "magnetic_order": "none"}, "notes_on_the_results": {"notes": ["The gap with spin–orbit coupling is HSE06's, less the 0.08 eV that the coupling takes from the gap in r²SCAN on this structure.", "The remaining notes are on the crystal's structure and ground state.", "The crystal lies 27 meV per atom above another structure of this formula, one from OQMD in space group Pnma."]}, "run_times": {"this_property": ["HSE06 single point with band energies (12 atoms, 81 k-points, bands at 4 k-points): 57 s on 16 vCPUs (AMD EPYC).", "r²SCAN single point, 2 runs (12 atoms): 9 s (48 k-points) and 16 s (144 k-points) on 4 vCPUs (AMD EPYC).", "r²SCAN single point with band energies, 2 runs (12 atoms, 48 k-points): 10 s (bands at 8 k-points) and 23 s (bands at 52 k-points) on 4 vCPUs (AMD EPYC).", "r²SCAN+SOC single point with band energies (12 atoms, 48 k-points, with a search for the band edges over many further k-points): 27 s on 16 vCPUs (Intel Xeon).", "Together these used 26 vCPU-minutes.", "Of these, the runs added for a study of the band edges with spin–orbit coupling (methods run: r²SCAN, r²SCAN+SOC) used 11 vCPU-minutes.", "A calculation may also rest on runs that weren't added for it."]}}